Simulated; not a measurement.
{"formula": "RbTl2SbO4", "space_group": "Cm", "property": "electric field gradients and quadrupole couplings", "method": {"name": "r²SCAN", "program": "dft", "known_error": "In our tests on 74 crystals, 83 quadrupole couplings of various elements lay typically 10% from the measured ones, and within 25% four times in five, though small ones can be far off."}, "notes": ["The gradients are for atoms at rest. Vzz is the tensor's principal value of largest size. A coupling is the size of eQVzz/h, for the isotope's tabulated quadrupole moment Q (Stone, IAEA, INDC(NDS)-0833, 2021). A site's number counts its element's sites in the structure's order.", "Spin–orbit coupling is left out, which can move the gradients at and beside Tl and Sb. In our tests it moved some heavy elements' by next to nothing, and Bi's in Bi₂Se₃ by over half.", "We haven't compared a gradient at Tl1 and Tl2 with measurement, so the known error doesn't cover it.", "The remaining notes are on the crystal's structure and ground state.", "The gap in r²SCAN is typically 20 to 30% too narrow, by our tests."], "caution": "Some of these results are doubtful; see the notes after them.", "structure": {"cell": {"a": 10.893, "b": 6.105, "c": 6.945, "beta": 128.65}, "sites": [["Rb", "2a", 0, 0, 0], ["Tl", "2a", 0.2152, 0, 0.7375], ["Tl", "2a", 0.4987, 0, 0.4152], ["Sb", "2a", 0.758, 0, 0.2082], ["O", "2a", 0.5569, 0, 0.1229], ["O", "2a", 0.9199, 0, 0.5492], ["O", "4b", 0.2848, 0.2465, 0.0798]], "relaxed_in": "r²SCAN", "starting_structure": "a calculated one from the Alexandria database"}, "values": {"sites": {"Rb": {"Vzz_1e21_V_per_m2": 4.31, "asymmetry": 0.4, "isotope": "87Rb", "quadrupole_coupling_size_MHz": 13.9, "highest_NQR_line_MHz": 7.14}, "Tl1": {"Vzz_1e21_V_per_m2": -10.1, "asymmetry": 0.91}, "Tl2": {"Vzz_1e21_V_per_m2": -19.2, "asymmetry": 0.13}, "Sb": {"Vzz_1e21_V_per_m2": -5.09, "asymmetry": 0.43, "Vzz_axis": "at 36° to its shortest bond (to O)", "isotope": "121Sb", "quadrupole_coupling_size_MHz": 66.8, "highest_NQR_line_MHz": 19.4}, "O1": {"Vzz_1e21_V_per_m2": 11.9, "asymmetry": 0.14, "isotope": "17O", "quadrupole_coupling_size_MHz": 7.34, "highest_NQR_line_MHz": 2.19}, "O2": {"Vzz_1e21_V_per_m2": 11.5, "asymmetry": 0.1, "isotope": "17O", "quadrupole_coupling_size_MHz": 7.14, "highest_NQR_line_MHz": 2.14}, "O3": {"Vzz_1e21_V_per_m2": 11.0, "asymmetry": 0.25, "isotope": "17O", "quadrupole_coupling_size_MHz": 6.83, "highest_NQR_line_MHz": 2.02}}}, "ground_state": {"method": "r²SCAN", "program": "dft", "energy_above_hull_meV_per_atom": 73, "magnetic_order": "none"}, "notes_on_the_results": {"notes": ["By Löwdin's projections, Sb's p orbital along the axis of Vzz holds 0.62 electrons, and the two across it 0.63 each on average. These counts move charge from anions to cations, so they compare only between sites with like neighbours, and to about 0.03 electron. In our tests an imbalance of under 0.2 electron followed the gradient poorly.", "Where the asymmetry is near 1, Vzz's sign and axis say little.", "The remaining notes are on the crystal's structure and ground state.", "The crystal's relaxation began in space group P1 with 8 atoms in the primitive cell, and ended within 0.03 Å of the higher symmetry of space group Cm."]}, "run_times": {"this_property": ["r²SCAN single point with electric field gradients (8 atoms, 6×6×6 k-mesh): 39 s on 4 vCPUs (Intel Xeon).", "r²SCAN single point (8 atoms, 6×6×6 k-mesh): 60 s on 4 vCPUs (Intel Xeon).", "Together these used 6.6 vCPU-minutes."]}}